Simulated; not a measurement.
{"what": "the F 1s, C 1s and O 1s XPS lines at a defect", "defect": "a dangling bond on C, backed by three Si (a C adatom over a second-layer C)", "passivant": "F", "place": "0.4 Å into the amorphous SiO₂ from interface 1, the Si face, (0001), of 4H-SiC under SiO₂", "stack": "SiO₂ on the polar faces of 4H-SiC", "series": ["XPS lines: one dangling bond's passivants (at H182, a dangling bond on C, backed by three Si (a C adatom over a second-layer C)) in a stack of SiO₂ on the polar faces of 4H-SiC, by the passivant", "XPS lines: F on the dangling bonds in a stack of SiO₂ on the polar faces of 4H-SiC"], "model": "The clean cell has 282 atoms and is 11.1 × 11.1 Å in the plane. It repeats 15 Å of 4H-SiC and 11 Å of amorphous SiO₂, with no vacuum. In the plane the 4H-SiC has r²SCAN's lattice constant (a = 3.078 Å). The film is one small, fully bonded network of about 2.2 g/cm³, which stands in for the glass. Interface 1 has 11 Si–O bonds to the film, with one C adatom on three Si. Interface 2 has eight C–Si and three C–O bonds to the film. The cell is one of 48 networks that were annealed by switching bonds under a model of springs, with eight H atoms on chosen sorts of site. The learned potential PET-MAD relaxed the lowest, and r²SCAN chose among eight for a low energy, a clean gap, a small field in the channel and a usual density. The cell was aged until 47 anneals and pushes with PET-MAD proposed nothing that r²SCAN put 0.01 eV lower. r²SCAN then relaxed its atoms and its period. A real interface has many local structures, and this is only one.", "method": "XPS binding energies by ΔSCF in VASP 6.6.1, with plane waves to 420 eV and PAW potentials, in the screened hybrid HSE06, the meta-GGA r²SCAN and the GGA PBEsol, each self-consistent. A binding energy is the total energy with one core electron taken from one atom, less the ground state's, with the atoms held. The valence electrons relax about the hole. The hole is spherical and has no spin, and the other core electrons are frozen, so there are no multiplets, spin–orbit splittings, satellites or widths. The structures were relaxed beforehand in our DFT code's HSE06. The runs have the one k-point (¼, ¼, ¼). The electron leaves the cell, and the hole's periodic images are removed by this study's own solution of Komsa and Pasquarello's model, with the layers' calculated optical permittivities. That leaves a lone hole at its nearest interface, with the thick layer on each side going on for ever, and with any layer of under 8.5 Å between them as it is. No layer has free carriers. The defect has the lowest form that a search found near its site, from starts that were built by rule or proposed by learned potentials. It's named as it was built, and its bonds show what it became. Only a few of the added and near atoms have a hole. Most near ones were picked for a bond to an added atom or for the largest change of their potential in our DFT code, so they aren't typical. Each charge has the spin that a search for lower electronic states found in our DFT code, and keeps it with the hole. Of the charges that stayed at the defect, those given are up to three that HSE06 has lowest as the Fermi level crosses the gap of 4H-SiC, with the one at its top, and the neutral one of a bare O vacancy. None under −4 was tried, and those over +4 only for some impurities and added protons. The defect's own images are removed by that model too, with static permittivities, and its cell is lined up with the clean stack at the far atoms. The PAW files are C, F, H, O and Si_GW. VASP's warning from BRMIX comes once, as a charged cell's run starts from neutral atoms' densities, and is harmless there. Where mixing didn't settle, a run went on by direct minimisation, and any error from FEXCP is that first try's.", "known_errors": "Against measurements, this study's HSE06 values (r²SCAN's at metals) were off on average by 0.32 eV (28.4%) in 55 shifts of atoms at interfaces or defects (with the right sign in 50 of the 51 of 0.3 eV or more), 0.33 eV (12.1%) in 16 shifts between layers (with the right sign in 16 of the 16 of 0.3 eV or more) and 0.42 eV (42% of a typical shift of 1 eV) in 38 lines counted from another element's or from a metal's Fermi level. Our marks are 25% with nine right signs in ten for each of the first two groups, and 0.5 eV for the third. By those, the first misses. Without GeO₂'s values, whose miss led us to change Ge's PAW file, the first group was 0.29 eV (26.6%) off, and the first misses. 49 more measured values have no calculated one. A measured peak's assignment to a bonding is itself often inferred, and some were measured on another shell, as Ga's and Ge's 3d. Of the shifts in the first two groups, O's 12 were 0.50 eV (32.1%) off. As a test of the frozen core, HSE06's shifts between gas molecules were set against all-electron ΔSCF in PySCF: F 1s was, on average over 9 shifts, 0.05 eV (3%) off, mostly too large; C 1s was, on average over 6 shifts, 0.09 eV (2%) off, mostly too large; O 1s was, on average over 15 shifts, 0.02 eV (1%) off. In r²SCAN, a cell of twice the area moved six shifts in three clean stacks by up to 0.04 eV (4% of a shift of 1 eV), and a 4 × 4 mesh of k-points by up to 0.01. A shift between two layers includes this model's interface dipole. Its error can only be judged from the band offsets, which have the functional's own error too. In our DFT code's HSE06 its barrier for holes from 4H-SiC into amorphous SiO₂, at its (0001) face, is 0.64 eV (23%) under the median of 4 laboratories' measurements, which span 1.1 eV. Over this study's defects the size checks average 0.02, 0.03 and 0.07 eV at charges 0, ±1 and ±2 (about 9, 3 and 6% of the initial-state changes), though far-reaching forms have none. At ±3 and ±4, where few have one, the correction for the defect's images averages 0.4 eV (25%). No higher charge has one, so those are the least sure. ", "conventions": "A shift is positive where the binding energy is higher, and counts from a layer's mean line in the clean stack: C 1s from that of the 4H-SiC and O 1s from that of the amorphous SiO₂. A mean line is that of the layer's regular inner atoms, with their mean initial state and the mean screening of up to three of them. A shift's initial-state part is that of the core's Kohn–Sham level in the ground state, and its final-state part is the rest, which comes from how the hole is screened. Each binding energy is calculated as a difference from the same line in a gas, and put on an absolute scale by the measured F 1s at 694.23 eV in HF (as given in Huang, J. Chem. Theory Comput., 20, 7990, 2024), C 1s at 290.91 eV in CH₄ (as given in Huang, J. Chem. Theory Comput., 20, 7990, 2024) and O 1s at 539.9 eV in H₂O (as given in Huang, J. Chem. Theory Comput., 20, 7990, 2024). A shift uses no measured value. The valence edge of 4H-SiC is its bulk's, at the layer's middle in the clean stack, in each functional's own bands, and a crystal's includes spin–orbit coupling. Its distance from this cell's last filled level is our DFT code's, with r²SCAN's for PBEsol. A measurement from the Fermi level is higher by that level's height over the edge. An IAO charge is an atom's charge in our DFT code's intrinsic atomic orbitals, in HSE06, without the hole. Atoms keep their numbers in the clean stack. A depth counts from the plane that divides two layers, which an interface's own atoms can lie on either side of. Interface 1 is the Si face, (0001), of 4H-SiC under SiO₂. Interface 2 is the C face, (000-1), of 4H-SiC under SiO₂. Added atoms follow the last. A change is an atom's binding energy with the defect, less its own in the clean stack. Places in Å count from the defect's centre, with z across the layers.", "mean_lines_of_the_clean_stack": [{"line": "C 1s", "layer": "4H-SiC", "inner_atoms": 60, "of_which_a_hole_counts_in_the_mean": 1, "shift_eV": "the zero", "C 1s binding energy from the valence edge of 4H-SiC, eV": {"HSE06": 281.51, "r²SCAN": 281.81, "PBEsol": 282.26}, "standard_deviation_of_their_initial_state_shifts_in_PBEsol_eV": 0.1, "slope_of_the_layer's_initial_state_shifts_along_z_in_PBEsol_eV_per_nm": -0.16, "part of the line that is screening by the other layers, in the continuum model, eV": 0.04}, {"line": "O 1s", "layer": "amorphous SiO₂", "inner_atoms": 29, "of_which_a_hole_counts_in_the_mean": 3, "shift_eV": "the zero", "O 1s binding energy from the valence edge of 4H-SiC, eV": {"HSE06": 530.75, "r²SCAN": 531.24, "PBEsol": 531.48}, "standard_deviation_of_their_initial_state_shifts_in_PBEsol_eV": 0.14, "slope_of_the_layer's_initial_state_shifts_along_z_in_PBEsol_eV_per_nm": 0.25, "part of the line that is screening by the other layers, in the continuum model, eV": -0.17}], "the_same_atoms_in_the_clean_stack": [{"atom": "C181", "place": "0.5 Å into the amorphous SiO₂ from interface 1", "bonds_angstrom": {"H182": 1.086, "Si178": 1.994, "Si176": 2.006, "Si175": 2.01}, "iao_charge": -0.78, "C 1s shift, eV": {"HSE06": 0.44, "r²SCAN": 0.44, "PBEsol": 0.34}, "parts_of_PBEsol's_shift_eV": {"initial_state": 0.54, "final_state": -0.2}}, {"atom": "O244", "place": "3.8 Å into the amorphous SiO₂ from interface 1", "bonds_angstrom": {"Si203": 1.62, "Si200": 1.63}, "bond_angles_degrees": [147], "iao_charge": -0.92, "O 1s shift, eV": {"HSE06": -0.15, "r²SCAN": -0.15, "PBEsol": -0.16}, "parts_of_PBEsol's_shift_eV": {"initial_state": -0.04, "final_state": -0.12}}], "with_the_defect": [{"charge": "0", "net_spin_moment_mu_B": 0, "Fermi levels at which our DFT code's HSE06 has it lowest of the charges that stayed at the defect, in eV over the valence edge of 4H-SiC where that layer comes nearest, in a gap of 3.13 eV": [0.0, 3.13], "place": "1.1 Å into the amorphous SiO₂ from interface 1", "new_bonds_angstrom": {"C181–F283": 1.33}, "atoms_with_a_hole": [{"atom": "F283", "which": "added", "place": "1.7 Å into the amorphous SiO₂ from interface 1", "bonds_angstrom": {"C181": 1.333}, "iao_charge": -0.26, "F 1s binding energy from the valence edge of 4H-SiC, eV": {"HSE06": 684.05, "r²SCAN": 684.54, "PBEsol": 684.82}}, {"atom": "C181", "which": "bonded to the added F", "place": "0.4 Å into the amorphous SiO₂ from interface 1", "bonds_angstrom": {"F283": 1.333, "Si178": 1.991, "Si176": 2.022, "Si175": 2.033}, "iao_charge": -0.3, "C 1s shift, eV": {"HSE06": 2.48, "r²SCAN": 2.46, "PBEsol": 2.35}, "parts_of_PBEsol's_shift_eV": {"initial_state": 2.58, "final_state": -0.23}, "change_eV": {"HSE06": 2.04, "r²SCAN": 2.03, "PBEsol": 2.01}, "parts_of_PBEsol's_change_eV": {"initial_state": 2.04, "final_state": -0.03}}, {"atom": "O244", "which": "3.1 Å from the defect's centre", "place": "4.1 Å into the amorphous SiO₂ from interface 1", "bonds_angstrom": {"Si203": 1.607, "Si200": 1.614}, "bond_angles_degrees": [160], "iao_charge": -0.92, "O 1s shift, eV": {"HSE06": -0.38, "r²SCAN": -0.36, "PBEsol": -0.35}, "parts_of_PBEsol's_shift_eV": {"initial_state": -0.3, "final_state": -0.05}, "change_eV": {"HSE06": -0.23, "r²SCAN": -0.21, "PBEsol": -0.19}, "parts_of_PBEsol's_change_eV": {"initial_state": -0.25, "final_state": 0.06}}], "near_atoms_angstrom": {"F283": [0.02, 0.03, 0.67], "C181": [-0.02, -0.03, -0.67], "Si178": [1.45, 0.35, -1.95], "Si176": [-1.15, 1.0, -1.99], "Si175": [-0.42, -1.6, -1.9], "C160": [-0.04, -0.12, -2.92], "O244": [-0.15, -0.74, 3.03], "O224": [-2.55, 0.84, 1.94], "H191": [1.58, -2.61, 1.34], "O230": [-3.23, -0.81, -0.16], "O278": [-1.35, -2.66, 1.61], "Si200": [-0.2, -2.32, 2.7], "O247": [0.12, 2.0, 3.04], "O190": [1.22, -2.85, 2.2], "C153": [2.05, 2.09, -2.48], "C152": [2.9, -0.83, -2.37], "C163": [-0.87, 2.82, -2.49], "C159": [0.81, -3.01, -2.33], "Si203": [-0.17, 0.63, 3.87]}, "PBEsol's initial-state changes of the near atoms' lines, with no hole, eV": {"C181 1s": 2.04, "Si178 2p": -0.04, "Si176 2p": 0.0, "Si175 2p": 0.01, "C160 1s": 0.19, "O244 1s": -0.25, "O224 1s": -0.05, "O230 1s": 0.02, "O278 1s": -0.06, "Si200 2p": -0.11, "O247 1s": -0.1, "O190 1s": -0.06, "C153 1s": 0.01, "C152 1s": 0.01, "C163 1s": 0.01, "C159 1s": 0.03, "Si203 2p": -0.1}}], "agreement_of_the_functionals_on_the_changes": {"margin": 0.1, "all methods": {"on_each_atom's_sign": {"agree": 2, "disagree": 0}, "on_each_pair's_order": {"agree": 1, "disagree": 0}}, "r²SCAN against HSE06": {"on_each_atom's_sign": {"agree": 2, "disagree": 0}, "on_each_pair's_order": {"agree": 1, "disagree": 0}, "mean_difference": 0.005, "mean_absolute_difference_as_percent_of_the_mean_size": 1.3, "mean_absolute_difference_in_changes_between_atoms_as_percent_of_their_mean_size": 1.3}, "PBEsol against HSE06": {"on_each_atom's_sign": {"agree": 2, "disagree": 0}, "on_each_pair's_order": {"agree": 1, "disagree": 0}, "mean_difference": 0.005, "mean_absolute_difference_as_percent_of_the_mean_size": 3.1, "mean_absolute_difference_in_changes_between_atoms_as_percent_of_their_mean_size": 3.1}}, "median minutes for one hole on 32 CPUs, with each functional starting from the last one's orbitals": {"PBEsol": 2.9, "r²SCAN": 3.8, "HSE06": 17.9}, "run_times": ["single points of the ground state in VASP, in PBEsol, then r²SCAN, then HSE06, 2 runs (282 atoms): 1,246 to 2,201 s each on 32 vCPUs (AMD EPYC, Intel Xeon).", "single points with a core hole in VASP, in PBEsol, then r²SCAN, then HSE06, 9 runs (282 atoms): 1,084 to 1,849 s each on 32 vCPUs (AMD EPYC, Intel Xeon)."]}